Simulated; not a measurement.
{"material": "amorphous Ta₀.₈Hf₀.₂O₂.₄ on Si", "family": "amorphous insulators on silicon, germanium and other cubic channels", "design": {"channel": "Si", "host": "Ta", "guest": "Hf", "share": 0.2, "nitrogen": 0}, "what": "one cell of amorphous Ta₀.₈Hf₀.₂O₂.₄", "formula": "Hf6Ta24O72", "method": "Quenched from the melt with the learned potential PET-MAD, which also gave the vibrations, and relaxed with its cell in r²SCAN (our DFT code). The gap with vibrations is from one snapshot, so its difference from the gap at rest is noisy. A gap is at Γ. It passes over one filled level for every 20 anions, and up to as many empty ones that are spread over fewer than ten atoms. The optical permittivity is from r²SCAN in VASP.", "check_against_measurements": {"summary": "This method failed its check, against internal photoemission from one group on 12 channels and photoemission from seven groups on silicon. Between channels, a change in the insulator's conduction edge over the channel's valence edge was 0.68 eV off (root mean square), where 0.5 was allowed and predicting no change gives 0.70. A change of insulator was 0.69 eV off for electrons, against 0.64, and 0.87 for holes, against 0.92. Without silica, both were about twice as far off as predicting no change. Against internal photoemission, the conduction edges of insulators other than silica lay 0.5 eV too low on silicon, on average, and 0.5 eV too high on germanium. Barriers for holes were 0.7 eV too high on average, and Al₂O₃'s and HfO₂'s on silicon 0.9 to 2.3 eV too high. Nine of the alloy channels weren't compared, SiGe among them. The channel's gap, which the barrier for electrons subtracts, is unchecked, as are the density, the permittivity and the bonds.", "properties": {}}, "caveats": ["By our own rule, a cell is partly crystallised if its cations' strongest Bragg peak is over half a perfect crystal's. Glassy ones have 0.15 to 0.4 of it, and some lie between.", "The hybrid's gaps of these glasses can miss those of real films by about 2 eV either way. Silica's is 9.9 eV against a measured 8.9 (Afanas'ev and Stesmans, 2000)."], "quench_ps": 14.1, "partly_crystallised": false, "density_g_cm3": 6.962, "optical_permittivity_zz": 3.793, "gap_ev": {"r2scan": 4.007, "hse06": 5.086, "dielectric_dependent_pbe0": 5.983, "dielectric_dependent_pbe0_with_vibrations": 5.614}, "cations": {"Hf": {"anions_around": 6.333, "median_bond_angstrom": 2.112}, "Ta": {"anions_around": 5.667, "median_bond_angstrom": 1.958}}, "largest_force_left_ev_angstrom": 0.069, "structure_from_learned_potential": {"lattice_angstrom": [[11.598, 0.0, 0.0], [0.0, 11.598, 0.0], [0.0, 0.0, 11.598]], "sites_fractional": [["O", 0.2507, 0.785, 0.7597], ["Ta", 0.1894, 0.6822, 0.1678], ["Ta", 0.6533, 0.1068, 0.4933], ["Ta", 0.4657, 0.8383, 0.4479], ["O", 0.4686, 0.0504, 0.1419], ["O", 0.6536, 0.0219, 0.6311], ["O", 0.1341, 0.023, 0.8731], ["Ta", 0.8235, 0.0547, 0.9787], ["Hf", 0.6469, 0.3953, 0.6702], ["O", 0.8097, 0.7033, 0.59], ["O", 0.1773, 0.4931, 0.8452], ["O", 0.9844, 0.5878, 0.4451], ["Ta", 0.0252, 0.4339, 0.8752], ["Ta", 0.3334, 0.4421, 0.7544], ["O", 0.7957, 0.5895, 0.0995], ["O", 0.6241, 0.4051, 0.3339], ["O", 0.8052, 0.5342, 0.3258], ["O", 0.5761, 0.8733, 0.0444], ["Ta", 0.4408, 0.5783, 0.0283], ["O", 0.5016, 0.0514, 0.4545], ["Ta", 0.142, 0.6524, 0.7472], ["Hf", 0.1509, 0.9605, 0.0316], ["O", 0.8826, 0.9158, 0.6091], ["O", 0.4596, 0.7124, 0.1122], ["O", 0.2402, 0.5472, 0.2569], ["O", 0.915, 0.8558, 0.3571], ["O", 0.8313, 0.4488, 0.575], ["O", 0.0423, 0.4143, 0.0363], ["O", 0.0131, 0.5264, 0.7177], ["Ta", 0.7213, 0.5753, 0.9386], ["O", 0.2847, 0.8146, 0.2089], ["O", 0.7505, 0.3531, 0.1607], ["Ta", 0.1979, 0.9159, 0.3451], ["O", 0.0274, 0.6116, 0.1632], ["O", 0.4013, 0.2521, 0.2783], ["O", 0.0509, 0.6921, 0.8733], ["O", 0.8943, 0.096, 0.8339], ["Ta", 0.0903, 0.2578, 0.0832], ["O", 0.0547, 0.7113, 0.6269], ["O", 0.9046, 0.0763, 0.3089], ["O", 0.478, 0.3976, 0.6899], ["O", 0.6645, 0.2776, 0.52], ["Ta", 0.1722, 0.1557, 0.787], ["O", 0.4056, 0.5099, 0.882], ["O", 0.7226, 0.9609, 0.901], ["O", 0.7809, 0.732, 0.9294], ["Hf", 0.9295, 0.01, 0.4727], ["O", 0.179, 0.321, 0.2101], ["O", 0.2707, 0.5598, 0.6646], ["Hf", 0.9496, 0.6901, 0.0199], ["O", 0.8954, 0.5364, 0.9211], ["O", 0.8865, 0.7843, 0.1599], ["Ta", 0.46, 0.1046, 0.2906], ["O", 0.478, 0.8868, 0.8429], ["O", 0.0992, 0.9835, 0.4521], ["O", 0.0908, 0.9617, 0.2096], ["O", 0.0581, 0.1666, 0.6815], ["O", 0.1831, 0.1265, 0.074], ["O", 0.573, 0.6662, 0.9193], ["Ta", 0.9234, 0.943, 0.2076], ["O", 0.7277, 0.2551, 0.7338], ["O", 0.6251, 0.8118, 0.4828], ["O", 0.1066, 0.2622, 0.9072], ["O", 0.6635, 0.8096, 0.733], ["O", 0.6061, 0.5006, 0.0437], ["Ta", 0.7294, 0.865, 0.5978], ["Ta", 0.6969, 0.4965, 0.1947], ["Ta", 0.7628, 0.3989, 0.4285], ["O", 0.7454, 0.1813, 0.0275], ["O", 0.3197, 0.9163, 0.016], ["O", 0.2787, 0.6189, 0.0428], ["Hf", 0.7835, 0.1867, 0.2096], ["O", 0.935, 0.3351, 0.7849], ["O", 0.9614, 0.9668, 0.0325], ["Ta", 0.5196, 0.5366, 0.406], ["O", 0.7828, 0.0091, 0.1456], ["Ta", 0.8779, 0.2004, 0.7151], ["O", 0.2981, 0.8441, 0.4485], ["O", 0.8402, 0.2865, 0.3551], ["Ta", 0.6272, 0.8275, 0.8947], ["O", 0.8628, 0.1506, 0.5591], ["O", 0.3898, 0.4426, 0.3965], ["Ta", 0.435, 0.8815, 0.1254], ["O", 0.3044, 0.0363, 0.3141], ["O", 0.6225, 0.5067, 0.529], ["O", 0.7493, 0.9891, 0.4423], ["O", 0.406, 0.4458, 0.1275], ["O", 0.6986, 0.4948, 0.8012], ["O", 0.4393, 0.8817, 0.6108], ["Ta", 0.9279, 0.5984, 0.592], ["O", 0.5741, 0.5957, 0.2657], ["O", 0.2706, 0.2925, 0.7554], ["O", 0.6326, 0.1469, 0.3072], ["Ta", 0.3147, 0.4008, 0.251], ["Ta", 0.3573, 0.9055, 0.7417], ["Hf", 0.9513, 0.6869, 0.3059], ["O", 0.302, 0.0565, 0.7308], ["O", 0.1118, 0.7525, 0.314], ["O", 0.1047, 0.7836, 0.0588], ["O", 0.4482, 0.6769, 0.4468], ["O", 0.9504, 0.1966, 0.1216], ["O", 0.4834, 0.8912, 0.2934]]}, "structure_after_r2scan": {"lattice_angstrom": [[11.388, -0.078, 0.032], [-0.078, 11.423, -0.035], [0.032, -0.035, 12.039]], "sites_fractional": [["O", 0.2543, 0.786, 0.7719], ["Ta", 0.1915, 0.6774, 0.1679], ["Ta", 0.658, 0.1099, 0.4963], ["Ta", 0.4666, 0.8445, 0.45], ["O", 0.4818, 0.048, 0.1497], ["O", 0.6554, 0.0269, 0.6306], ["O", 0.1363, 0.016, 0.8771], ["Ta", 0.8257, 0.0649, 0.989], ["Hf", 0.6505, 0.4062, 0.6611], ["O", 0.8088, 0.705, 0.599], ["O", 0.1751, 0.491, 0.8425], ["O", 0.985, 0.601, 0.4495], ["Ta", 0.0221, 0.4299, 0.8672], ["Ta", 0.3353, 0.4387, 0.7551], ["O", 0.7998, 0.5864, 0.0944], ["O", 0.6267, 0.4083, 0.3317], ["O", 0.8099, 0.5432, 0.3193], ["O", 0.5778, 0.868, 0.0457], ["Ta", 0.438, 0.5732, 0.0255], ["O", 0.5032, 0.0477, 0.4552], ["Ta", 0.1423, 0.6533, 0.7546], ["Hf", 0.1526, 0.9605, 0.0334], ["O", 0.8836, 0.9224, 0.6047], ["O", 0.4606, 0.7046, 0.1139], ["O", 0.2437, 0.5462, 0.2528], ["O", 0.9122, 0.8569, 0.3536], ["O", 0.8288, 0.4558, 0.57], ["O", 0.0444, 0.4177, 0.025], ["O", 0.0106, 0.5282, 0.7175], ["Ta", 0.7179, 0.5695, 0.9361], ["O", 0.2904, 0.8091, 0.214], ["O", 0.7557, 0.3544, 0.1658], ["Ta", 0.1964, 0.912, 0.3418], ["O", 0.0273, 0.6074, 0.1669], ["O", 0.403, 0.249, 0.2738], ["O", 0.0508, 0.6842, 0.8808], ["O", 0.8812, 0.1127, 0.8441], ["Ta", 0.0875, 0.2613, 0.0734], ["O", 0.0579, 0.7189, 0.6381], ["O", 0.9083, 0.0805, 0.3074], ["O", 0.4781, 0.4012, 0.6829], ["O", 0.6647, 0.2851, 0.5142], ["Ta", 0.1661, 0.1475, 0.7867], ["O", 0.4055, 0.4931, 0.8856], ["O", 0.7303, 0.9591, 0.915], ["O", 0.7803, 0.7279, 0.9327], ["Hf", 0.928, 0.0135, 0.4676], ["O", 0.173, 0.3209, 0.201], ["O", 0.2736, 0.5636, 0.675], ["Hf", 0.95, 0.6839, 0.0257], ["O", 0.8878, 0.5256, 0.9174], ["O", 0.8885, 0.7815, 0.1625], ["Ta", 0.4647, 0.101, 0.2927], ["O", 0.4822, 0.8952, 0.8454], ["O", 0.0989, 0.9874, 0.4428], ["O", 0.0953, 0.9636, 0.2069], ["O", 0.0505, 0.1451, 0.6842], ["O", 0.1849, 0.132, 0.0629], ["O", 0.5662, 0.664, 0.9197], ["Ta", 0.9241, 0.9431, 0.2081], ["O", 0.7213, 0.2596, 0.7228], ["O", 0.6248, 0.81, 0.4942], ["O", 0.0956, 0.2589, 0.9011], ["O", 0.6706, 0.8164, 0.7423], ["O", 0.6064, 0.4982, 0.0456], ["Ta", 0.7283, 0.8653, 0.6059], ["Ta", 0.699, 0.4996, 0.1924], ["Ta", 0.7644, 0.4051, 0.4249], ["O", 0.7298, 0.1781, 0.0431], ["O", 0.3249, 0.9161, 0.031], ["O", 0.2745, 0.6127, 0.0405], ["Hf", 0.7823, 0.1863, 0.2158], ["O", 0.9385, 0.3325, 0.7644], ["O", 0.9608, 0.9668, 0.0382], ["Ta", 0.5172, 0.5389, 0.3997], ["O", 0.7828, 0.0094, 0.1511], ["Ta", 0.8706, 0.1953, 0.7116], ["O", 0.2976, 0.8509, 0.4483], ["O", 0.8459, 0.2938, 0.354], ["Ta", 0.6281, 0.8282, 0.8998], ["O", 0.8562, 0.1538, 0.5543], ["O", 0.386, 0.4411, 0.3875], ["Ta", 0.4406, 0.8771, 0.1342], ["O", 0.3064, 0.034, 0.3094], ["O", 0.6194, 0.5129, 0.5203], ["O", 0.7478, 0.9895, 0.4408], ["O", 0.4046, 0.4398, 0.1243], ["O", 0.6912, 0.5, 0.7971], ["O", 0.4382, 0.8753, 0.6129], ["Ta", 0.9325, 0.6056, 0.5935], ["O", 0.5761, 0.5983, 0.2644], ["O", 0.2642, 0.2887, 0.7537], ["O", 0.6369, 0.1495, 0.3143], ["Ta", 0.3147, 0.3949, 0.2452], ["Ta", 0.3628, 0.9059, 0.7426], ["Hf", 0.9474, 0.6847, 0.3054], ["O", 0.3002, 0.0551, 0.7291], ["O", 0.1128, 0.7519, 0.3104], ["O", 0.1065, 0.781, 0.0617], ["O", 0.4455, 0.6806, 0.4397], ["O", 0.9447, 0.1933, 0.1081], ["O", 0.4916, 0.8897, 0.2977]]}, "run_times": ["r²SCAN and HSE06 on the channel's crystal in our DFT code (8 atoms): 26 s on 16 vCPUs (Intel Xeon).", "melt, quench and vibrations of the glass with PET-MAD, 6 runs (102 atoms): 1,448 to 2,273 s each on 4 vCPUs (AMD EPYC).", "r²SCAN relaxation of the glass in our DFT code, 6 runs (102 atoms): 154 to 651 s each on 16 vCPUs (AMD EPYC, Intel Xeon).", "levels of the glass in our DFT code, once with HSE06 and twice with dielectric-dependent PBE0, 6 runs (102 atoms): 283 to 591 s each on 16 vCPUs (AMD EPYC, Intel Xeon).", "melt and quench of the insulator on the channel with PET-MAD, 10 runs (206 atoms): 830 to 1,668 s each on 16 vCPUs (AMD EPYC, Intel Xeon).", "r²SCAN relaxation of the stack in our DFT code, 10 runs (206 atoms): 99 to 617 s each on 16 vCPUs (AMD EPYC, Intel Xeon)."]}